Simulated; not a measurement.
{"formula": "Co2(TeO3)F2", "space_group": "Pnma", "property": "lattice thermal conductivity", "of": {"temperature_K": 600}, "method": {"name": "the phonons' Boltzmann equation with three-phonon, four-phonon and isotope scattering but none by spins, and wave-like tunnelling between branches, on forces from r²SCAN+U", "program": "The DFT code, phono3py 4.13 and FourPhonon 1.3, with our own scripts for the force constants", "known_error": "In our test of r²SCAN near 300 K on 7 crystals with such strongly damped phonons, it was typically a factor of 1.4 from the measured value, and mostly too low. None of those was a metal or a magnet, or held hydrogen."}, "notes": ["The conductivity is a mean over directions, for the perfect lattice as it is at 0 K, whether or not that survives to this temperature.", "The force constants were fitted to the forces in 46 randomly displaced supercells, with Born charges found by perturbation theory with PBEsol+U, on the crystal as relaxed in that, with a U of 3.32 eV on Co.", "The forces are those of the antiferromagnetic state that was calculated, at 0 K. Heat that the spins carry is left out, and so is their scattering of phonons. That scattering would lower the lattice's part, above all where the spins are disordered. In our test at 300 K, MnF₂, MnO and MnTe, and NiO and Fe₂O₃ with a U, came out at 0.7 to 1.4 times their measured conductivities, but Cr₂O₃ at 3.4 times.", "The strongest bonds set the cubic forces' share, which says little of a loosely held atom.", "The carriers' medians are weighted by the heat that each mode carries, and that of the free path needn't be the product of the other two. These medians follow whichever modes still carry the heat, so more scattering can raise them.", "Branches are counted from the lowest at each wavevector.", "The phonons' mesh has 175 wavevectors, and a listed mode's share of the heat is that of all its equivalent wavevectors together. The modes nearest Γ also stand for the longer waves that the mesh misses, so their shares, and those of the lowest frequencies, depend on the mesh.", "Tunnelling between branches is in the conductivity, and is left out of the shares of the heat and of the medians.", "The heat capacity and the diffusivity too are the vibrations' alone.", "Wavevectors q are in the reciprocal axes of the conventional cell.", "The values leave out spin–orbit coupling.", "The remaining notes are on the crystal's structure and ground state.", "In our tests on oxides, the gap in r²SCAN with a U missed measured ones by 0.5 eV on average, and was about as often too wide as too narrow.", "r²SCAN+U can choose the wrong magnetic order, or give one to a crystal that really has none."], "caution": "Some of these results are doubtful; see the notes after them.", "values": {"conductivity_W_per_m_K": 2.3, "conductivity_by_axis_W_per_m_K": {"a": 2.0, "b": 3.1, "c": 1.8}, "isotopically_pure_conductivity_W_per_m_K": 2.3, "conductivity_in_100_nm_grains_W_per_m_K": 2.0, "conductivity_by_axis_within_one_100_nm_grain_W_per_m_K": {"a": 1.7, "b": 2.7, "c": 1.6}, "frequency_below_which_heat_is_carried_in_100_nm_grains_cm-1": {"50%": 62, "90%": 250}, "percent_of_heat_by_the_lowest_three_branches_in_100_nm_grains": 57, "lattice_thermal_diffusivity_mm2_per_s": 0.74, "isochoric_heat_capacity_MJ_per_m3_K": 3.1, "heat_carriers": {"median_free_path_nm": 12, "median_speed_km_per_s": 2.5, "median_lifetime_ps": 4.2, "percent_of_heat_capacity_that_carries_half_the_heat": 0.72}, "frequency_below_which_heat_is_carried_cm-1": {"50%": 54, "90%": 200}, "percent_of_heat_by_frequency_cm-1": {"0 to 50": 42, "50 to 100": 34, "100 to 150": 8, "150 to 200": 7, "200 to 250": 2, "250 to 300": 1, "300 to 350": 1, "350 to 400": 1, "400 to 450": 0, "450 to 500": 1, "over 500": 5}, "percent_of_heat_by_branch": {"1": 20, "2": 26, "3": 18, "4": 4, "5": 5, "6": 1, "7 to 96": 26}, "modes_that_carry_the_most_heat": [{"branch": 2, "at": "q = (0, 1/5, 0)", "equivalent_wavevectors": 2, "frequency_cm-1": 19, "speed_km_per_s": 2.9, "lifetime_ps": 60, "percent_of_heat": 4.7}, {"branch": 3, "at": "q = (0, 1/5, 0)", "equivalent_wavevectors": 2, "frequency_cm-1": 37, "speed_km_per_s": 5.4, "lifetime_ps": 14, "percent_of_heat": 3.8}, {"branch": 2, "at": "q = (1/5, 0, 0)", "equivalent_wavevectors": 2, "frequency_cm-1": 26, "speed_km_per_s": 2.8, "lifetime_ps": 30, "percent_of_heat": 3.5}, {"branch": 3, "at": "q = (0, 1/5, 1/7)", "equivalent_wavevectors": 4, "frequency_cm-1": 52, "speed_km_per_s": 4.4, "lifetime_ps": 5.8, "percent_of_heat": 2.5}, {"branch": 3, "at": "q = (1/5, 1/5, 0)", "equivalent_wavevectors": 4, "frequency_cm-1": 54, "speed_km_per_s": 4.3, "lifetime_ps": 6.0, "percent_of_heat": 2.5}, {"branch": 1, "at": "q = (1/5, 1/5, 1/7)", "equivalent_wavevectors": 8, "frequency_cm-1": 36, "speed_km_per_s": 2.5, "lifetime_ps": 8.2, "percent_of_heat": 2.0}, {"branch": 2, "at": "q = (0, 1/5, 1/7)", "equivalent_wavevectors": 4, "frequency_cm-1": 31, "speed_km_per_s": 2.7, "lifetime_ps": 12, "percent_of_heat": 2.0}, {"branch": 1, "at": "q = (0, 1/5, 0)", "equivalent_wavevectors": 2, "frequency_cm-1": 18, "speed_km_per_s": 2.8, "lifetime_ps": 27, "percent_of_heat": 1.9}], "heat_capacity_weighted_anharmonic_linewidth_percent_of_frequency": 5.2, "cubic_forces_at_classical_thermal_displacements_percent_of_harmonic": 24, "four_phonon_percent_of_heat_carrying_phonons_scattering": 10, "tunnelling_percent_of_conductivity": 26}, "structure": {"cell": {"a": 7.444, "b": 10.227, "c": 5.291}, "sites": [["Co", "8d", 0.0866, 0.0666, 0.2422], ["Te", "4c", 0.3013, 0.25, 0.6817], ["O", "4c", 0.1467, 0.25, 0.3935], ["O", "8d", 0.0407, 0.6166, 0.0842], ["F", "8d", 0.1619, 0.5419, 0.5752]], "relaxed_in": "r²SCAN+U (U = 2.3 eV on Co)", "starting_structure": "a measured one from the Crystallography Open Database"}, "ground_state": {"method": "r²SCAN+U", "program": "dft", "energy_above_hull_meV_per_atom": 0, "magnetic_order": "antiferromagnetic"}, "notes_on_the_results": {"notes": ["The conductivity would be 9% higher without four-phonon scattering, and unchanged in the relaxation-time approximation.", "Our own correction for the longest sound waves, which phono3py's mesh samples poorly, gives 11% of the conductivity.", "The grains' walls are taken to scatter every phonon. The conductivity in grains includes 0.61 W/(m K) of tunnelling, which was calculated again with the walls' scattering added to the modes' widths. The values by axis within one grain include tunnelling.", "Tunnelling isn't calculated again for the mean values without four-phonon scattering and with one isotope of each element, but is held at 0.61 W/(m K).", "By the fitted force constants, the lowest optical mode at Γ is 73 cm⁻¹, with 46% of its kinetic energy on Te and 38% on Co; and the lowest mode of the waves that double the cell, at q = (0, 1/2, 0), is 46 cm⁻¹, moving the atoms mostly along c, with 39% of its kinetic energy on Te, 37% on Co, 14% on O and 11% on F. A mode can be low because its atoms are heavy, so these shares needn't show which atom is held most loosely.", "At 600 K its phonons are strongly damped. Heat then also shifts their frequencies, which is left out, and can change the value by a third or more.", "A separate calculation of its harmonic spectrum, by frozen waves, found no imaginary mode at its own wavevectors."]}, "run_times": {"this_property": ["Drawing of randomly displaced supercells: 3 s on 4 vCPUs (AMD EPYC).", "r²SCAN+U single point, 50 runs (spin-polarised): from 36 s (96 atoms, 3 k-points) to 23 min (160 atoms, 6 k-points) on 16 vCPUs (AMD EPYC), summing to 2.5 h.", "PBEsol+U single point, 3 runs (32 atoms, spin-polarised): from 19 s (45 k-points) to 30 s (96 k-points) on 16 vCPUs (AMD EPYC), summing to 69 s.", "PBEsol+U search for the lowest filling of the orbitals (32 atoms, 8 k-points, spin-polarised, light settings): 6.6 min on 4 vCPUs (Intel Xeon).", "PBEsol+U relaxation (32 atoms, 45 k-points, spin-polarised, 6 steps): 35 s on 16 vCPUs (AMD EPYC).", "PBEsol+U single point with band energies, 2 runs (32 atoms, 96 k-points, spin-polarised): 34 s (bands at 21 k-points) and 55 s (bands at 76 k-points) on 16 vCPUs (AMD EPYC).", "PBEsol+U DFPT permittivity and Born charges with their ground state (32 atoms, 54 k-points, spin-polarised): 23 min on 16 vCPUs (AMD EPYC).", "phono3py and FourPhonon, phonon Boltzmann transport with three-phonon scattering and randomly sampled four-phonon processes, after a fit of force constants to given forces (32 atoms, 175 three-phonon q-points): 5.2 min on 16 vCPUs (AMD EPYC).", "Together these used 50 vCPU-hours."]}}